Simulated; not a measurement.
{"material": "amorphous SiO₂/largely crystalline HfO₂ with an oxide layer of 75% P and 25% Y", "family": "dipole layers between amorphous silica and largely crystalline hafnia", "design": {"dopant": "P", "codopant": "Y", "share": 25}, "added_cations_1e14_per_cm2": {"P": 5.44, "Y": 1.81}, "method": "Learned potentials made this structure. NEP89 quenched the two films, and PET-MAD relaxed them, and then, with every mass set to 25 u, melted the middle of the stack at 5000 K, held it at 3200 K for 4.5 ps, cooled it to 1400 K in 9 ps and then to 100 K, and relaxed it. r²SCAN at 500 eV (PAW, Γ point, dipole correction) then relaxed it for up to 12 steps, towards 0.12 eV/Å. Atoms tagged 0 stayed where the potentials put them, and those tagged 2 moved as one body. The undoped stacks' and crystalline oxides' values were calculated beforehand in the DFT code, with the same PAW files. A threshold shift is the vacuum step of a blank, which is the same stack with a layer of HfO₂, less this stack's. Each film's order is measured by the strongest Bragg peak of its outermost 12 cations, which is 1 in a perfect crystal. With only that many atoms, even a glass has a sizeable peak by chance. They are mostly atoms that are held during the melt, so either film can be less ordered nearer the layer. A cell counts only if a chain of bonds to oxygen joins the silica to the hafnia. By our own rule, a bond is within 1.25 times the sum of two covalent radii, or 3.1 Å for Ag, Cd, Hg, Tl, Pb, Bi and Po. This test wasn't applied to the blank's cells, or to those of the check against measurements. In trials with P alone, no chain of bonds joined the silica to the hafnia in 3 of 16 cells. The shift of such a cell is that of two separate faces with the oxide between them, and not of a bonded gate stack.", "check_against_measurements": "This method missed its check: for six elements, differences between mean shifts were 0.32 V off, where 0.25 was allowed and predicting no change gives 0.44. That supports a large change's direction, and not its size. The other quantities are unchecked. No measured shift was compared for P. Measured with Y alone, in other stacks: −0.14 V for 0.1 nm of its oxide, and −0.22 V for 0.7 nm (Zheng et al., IEEE Transactions on Electron Devices, 2022).", "limits": "There is no silicon channel, gate metal or fixed charge, and the layer was put at the interface by hand. The potentials have no explicit long-range electrostatics. PET-MAD's energies favour large dipoles more than r²SCAN's do, so it probably exaggerates differences between layers. The slab's free faces can set its gap. The melt's height is fixed by an assumed volume for each oxide, which the added thickness mostly repeats.", "zero_of_the_shifts": "The blank only adds HfO₂ to HfO₂, which should shift nothing, yet its vacuum step lies 0.26 ± 0.05 V from that of the stack with no layer, for an unknown cause. So the zero of these shifts is unsure by about that much, and those from the blank were mostly more negative than the measured ones.", "threshold_shift_of_all_cells_V": {"mean": -0.42, "standard_error": 0.111, "cells": 114, "mean_from_the_stack_with_no_layer": -0.139}, "r2SCAN": {"vacuum_step_hafnia_less_silica_eV": 0.544, "slab_gap_eV": 3.438, "highest_filled_state_shares": {"O": 0.95, "Si": 0.0, "Hf": 0.05, "Y": 0.0, "P": 0.0}, "lowest_empty_state_shares": {"O": 0.62, "Si": 0.36, "Hf": 0.0, "Y": 0.01, "P": 0.0}, "threshold_shift_V": -2.162, "largest_force_left_eV_per_angstrom": 0.074, "dopants": {"P": {"effective_coordination_number": 3.92, "oxygen_bond_angstrom": 1.536, "share_of_its_oxygens_on_Si": 0.26, "share_of_its_oxygens_on_Hf": 0.61}, "Y": {"effective_coordination_number": 4.36, "oxygen_bond_angstrom": 2.197, "share_of_its_oxygens_on_Si": 0.7, "share_of_its_oxygens_on_Hf": 0.2}}, "strongest_Bragg_peak_of_the_outermost": {"Hf": 1.0, "Si": 0.6}, "fewest_bonds_to_cut_to_part_the_films": 5, "Si_O_Si_bridges": 42, "oxygens_on_one_Si": 12, "O_O_bonds": 0}, "structure_from_the_learned_potentials": {"cell_angstrom": [10.5, 10.5, 31.0], "elements": "O O O O O O Si Si O Si Si O Si Si O O O Si O O O O O Si O Si O O O O O O Si O O Si Si Si O Si O O O O Si O O O Si O O Si Si Si O Si O O O Si O Si O O O Si O O O Si O O O Hf O Hf O O Hf O O O O O Hf Hf O O O O O O Hf O Hf O O O O Hf O O O O O O Hf Hf Hf Hf O O Hf O O O Hf Hf O O O Hf O O O Hf Hf Hf O Hf O O O Hf Hf O O Hf O O O O O Hf O O O O Y O O O O O P O O O P P P O O O P P O Y O O", "tags": "01001011010111000000111110000110010111011001010100001110001000111111111121122112221212221211211211112221111212112222212221212222212112111211211111111111111111111111111111", "positions_angstrom": [[6.141, 8.973, 7.779], [8.566, 1.739, 14.015], [9.391, 1.949, 9.539], [10.166, 5.298, 6.733], [1.136, 7.69, 10.235], [6.963, 2.756, 8.892], [8.353, 3.18, 9.626], [9.395, 8.306, 13.548], [1.742, 6.793, 5.961], [5.494, 9.446, 14.22], [8.683, 5.002, 7.339], [8.666, 0.368, 11.697], [6.929, 3.977, 12.02], [3.105, 0.56, 13.553], [5.403, 3.307, 6.934], [3.148, 7.397, 8.138], [1.824, 9.548, 8.462], [3.17, 6.574, 6.733], [3.683, 3.306, 8.912], [4.172, 9.455, 9.528], [6.612, 10.416, 13.496], [9.396, 3.291, 16.07], [9.53, 6.376, 11.303], [3.725, 2.406, 10.205], [6.954, 6.734, 10.593], [0.199, 6.823, 6.483], [8.494, 9.266, 7.055], [4.538, 7.1, 6.005], [6.724, 8.22, 5.484], [4.919, 1.312, 10.538], [3.855, 2.063, 13.627], [7.877, 6.436, 7.118], [0.592, 8.653, 9.049], [0.544, 4.472, 14.039], [10.077, 9.801, 9.532], [9.0, 0.411, 10.074], [0.376, 7.251, 11.554], [8.187, 0.319, 13.273], [7.638, 0.006, 9.293], [7.982, 6.558, 11.834], [1.649, 0.907, 14.057], [3.407, 5.007, 6.985], [8.854, 4.558, 8.913], [1.408, 6.458, 12.571], [5.357, 8.448, 6.422], [7.552, 5.27, 12.761], [4.016, 9.436, 6.764], [3.328, 10.257, 12.107], [8.147, 7.855, 6.273], [7.968, 3.675, 6.654], [6.979, 1.038, 6.946], [7.304, 10.127, 7.767], [3.752, 0.124, 10.578], [5.54, 5.92, 10.307], [9.052, 9.738, 14.162], [4.506, 4.257, 7.9], [0.11, 7.644, 7.885], [5.345, 5.358, 8.814], [8.012, 7.817, 12.841], [3.329, 9.028, 8.213], [9.567, 7.525, 5.505], [6.842, 2.643, 7.282], [8.121, 3.275, 11.229], [10.479, 8.589, 12.366], [4.075, 10.198, 14.506], [8.298, 2.166, 15.585], [4.29, 6.602, 10.996], [1.359, 7.847, 17.211], [5.822, 4.477, 10.997], [0.765, 6.016, 14.085], [3.183, 6.295, 17.311], [2.592, 1.226, 10.103], [10.323, 3.507, 25.514], [3.024, 0.696, 18.138], [10.262, 10.154, 21.754], [10.321, 10.198, 23.989], [5.071, 9.079, 23.702], [5.007, 4.1, 16.7], [5.257, 6.489, 21.294], [5.071, 6.357, 23.502], [5.072, 3.828, 23.692], [6.819, 3.508, 25.512], [6.793, 10.005, 21.921], [8.571, 9.083, 23.696], [5.138, 1.098, 21.285], [6.821, 4.946, 23.983], [10.324, 6.314, 25.454], [10.319, 1.064, 25.466], [6.782, 5.115, 21.901], [1.57, 9.078, 23.697], [9.782, 7.47, 21.251], [3.284, 5.487, 21.816], [1.57, 7.605, 25.086], [3.372, 10.423, 21.883], [3.455, 4.255, 20.123], [8.572, 3.832, 23.7], [9.644, 1.334, 19.008], [1.98, 5.954, 19.666], [6.845, 2.981, 15.535], [7.673, 0.906, 18.612], [5.079, 1.106, 23.505], [8.571, 6.36, 23.5], [3.318, 8.754, 25.516], [0.092, 3.608, 18.68], [1.836, 8.292, 20.875], [6.819, 1.439, 20.268], [2.774, 7.823, 18.962], [1.571, 2.358, 25.091], [7.833, 7.479, 18.672], [5.07, 7.607, 25.089], [8.588, 5.565, 19.339], [1.112, 1.674, 17.364], [10.323, 4.944, 23.983], [3.322, 6.311, 25.458], [1.576, 6.355, 23.5], [10.319, 8.755, 25.513], [3.321, 10.192, 23.988], [8.498, 9.173, 21.331], [6.82, 6.314, 25.457], [6.822, 8.756, 25.515], [8.572, 1.112, 23.505], [1.637, 10.307, 20.972], [1.573, 3.825, 23.696], [8.348, 9.361, 19.301], [3.322, 3.505, 25.513], [3.322, 4.944, 23.983], [8.57, 7.61, 25.085], [5.073, 2.36, 25.087], [3.324, 1.063, 25.457], [8.569, 5.8, 21.349], [1.567, 1.105, 23.508], [7.225, 7.408, 20.775], [4.373, 7.803, 20.107], [6.821, 10.198, 23.99], [1.242, 6.498, 21.439], [4.152, 2.811, 21.194], [5.058, 5.208, 19.801], [8.572, 2.36, 25.091], [3.255, 3.227, 18.282], [10.367, 4.998, 21.828], [6.826, 1.065, 25.465], [7.336, 4.961, 16.984], [5.971, 9.114, 15.757], [9.411, 5.005, 17.519], [4.03, 1.704, 16.573], [3.613, 3.337, 11.56], [8.246, 0.959, 16.593], [1.491, 1.699, 19.769], [0.914, 2.676, 15.17], [3.979, 9.232, 17.444], [6.057, 7.78, 17.786], [0.767, 5.432, 16.728], [9.044, 6.943, 17.278], [1.922, 9.755, 18.987], [4.404, 3.284, 12.913], [4.218, 0.702, 19.552], [6.735, 2.763, 18.032], [2.721, 3.706, 15.83], [3.715, 3.183, 16.815], [1.845, 6.539, 16.636], [5.51, 9.105, 17.237], [2.056, 6.585, 15.01], [10.019, 7.041, 14.374], [5.194, 8.074, 13.487], [6.518, 3.698, 16.882], [0.408, 2.118, 18.703], [6.154, 10.272, 17.922], [3.738, 6.686, 13.004], [4.197, 4.608, 13.578], [5.949, 2.965, 12.873]]}, "structure_after_r2SCAN": {"cell_angstrom": [10.5, 10.5, 31.0], "elements": "O O O O O O Si Si O Si Si O Si Si O O O Si O O O O O Si O Si O O O O O O Si O O Si Si Si O Si O O O O Si O O O Si O O Si Si Si O Si O O O Si O Si O O O Si O O O Si O O O Hf O Hf O O Hf O O O O O Hf Hf O O O O O O Hf O Hf O O O O Hf O O O O O O Hf Hf Hf Hf O O Hf O O O Hf Hf O O O Hf O O O Hf Hf Hf O Hf O O O Hf Hf O O Hf O O O O O Hf O O O O Y O O O O O P O O O P P P O O O P P O Y O O", "tags": "01001011010111000000111110000110010111011001010100001110001000111111111121122112221212221211211211112221111212112222212221212222212112111211211111111111111111111111111111", "positions_angstrom": [[6.141, 8.973, 7.779], [8.609, 1.657, 14.029], [9.391, 1.949, 9.539], [10.166, 5.298, 6.733], [1.142, 7.672, 10.216], [6.963, 2.756, 8.892], [8.356, 3.178, 9.632], [9.466, 8.239, 13.557], [1.742, 6.793, 5.961], [5.56, 9.351, 14.233], [8.683, 5.002, 7.339], [8.69, 0.329, 11.701], [6.96, 3.961, 12.027], [3.169, 0.498, 13.582], [5.403, 3.307, 6.934], [3.148, 7.397, 8.138], [1.824, 9.548, 8.462], [3.17, 6.574, 6.733], [3.683, 3.306, 8.912], [4.172, 9.455, 9.528], [6.673, 10.326, 13.51], [9.467, 3.159, 16.092], [9.558, 6.341, 11.281], [3.745, 2.405, 10.211], [6.976, 6.705, 10.588], [0.199, 6.823, 6.483], [8.494, 9.266, 7.055], [4.538, 7.1, 6.005], [6.724, 8.22, 5.484], [4.947, 1.307, 10.504], [3.935, 1.99, 13.621], [7.877, 6.436, 7.118], [0.592, 8.653, 9.049], [0.606, 4.367, 14.014], [10.077, 9.801, 9.532], [9.003, 0.407, 10.087], [0.421, 7.19, 11.549], [8.241, 0.244, 13.295], [7.638, 0.006, 9.293], [8.015, 6.539, 11.826], [1.722, 0.849, 14.096], [3.407, 5.007, 6.985], [8.854, 4.558, 8.913], [1.447, 6.379, 12.554], [5.357, 8.448, 6.422], [7.559, 5.264, 12.757], [4.016, 9.436, 6.764], [3.378, 10.236, 12.107], [8.147, 7.855, 6.273], [7.968, 3.675, 6.654], [6.979, 1.038, 6.946], [7.304, 10.127, 7.767], [3.777, 0.124, 10.588], [5.559, 5.891, 10.323], [9.131, 9.671, 14.167], [4.506, 4.257, 7.9], [0.11, 7.644, 7.885], [5.345, 5.358, 8.814], [8.078, 7.795, 12.825], [3.329, 9.028, 8.213], [9.567, 7.525, 5.505], [6.842, 2.643, 7.282], [8.16, 3.276, 11.232], [10.552, 8.525, 12.376], [4.142, 10.11, 14.498], [8.366, 2.033, 15.62], [4.309, 6.546, 11.032], [1.424, 7.678, 17.213], [5.867, 4.436, 10.972], [0.812, 5.913, 14.078], [3.242, 6.103, 17.308], [2.612, 1.224, 10.122], [10.341, 3.276, 25.544], [3.11, 0.516, 18.178], [10.283, 9.932, 21.784], [10.339, 9.966, 24.019], [5.09, 8.848, 23.731], [5.107, 3.938, 16.808], [5.282, 6.255, 21.332], [5.089, 6.126, 23.532], [5.09, 3.596, 23.722], [6.837, 3.277, 25.542], [6.8, 9.786, 21.944], [8.589, 8.852, 23.726], [5.195, 0.869, 21.325], [6.839, 4.715, 24.012], [10.342, 6.082, 25.484], [10.337, 0.833, 25.496], [6.798, 4.901, 21.926], [1.588, 8.846, 23.727], [9.794, 7.253, 21.264], [3.304, 5.266, 21.844], [1.588, 7.374, 25.116], [3.408, 10.202, 21.899], [3.473, 4.017, 20.185], [8.59, 3.601, 23.73], [9.733, 1.152, 19.038], [2.008, 5.757, 19.695], [6.914, 2.847, 15.587], [7.76, 0.72, 18.655], [5.097, 0.875, 23.535], [8.589, 6.129, 23.529], [3.336, 8.522, 25.546], [0.175, 3.433, 18.7], [1.845, 8.089, 20.902], [6.881, 1.235, 20.285], [2.812, 7.624, 19.021], [1.589, 2.127, 25.12], [7.898, 7.298, 18.736], [5.089, 7.376, 25.119], [8.632, 5.354, 19.368], [1.181, 1.51, 17.379], [10.341, 4.713, 24.013], [3.34, 6.08, 25.488], [1.594, 6.124, 23.53], [10.338, 8.524, 25.543], [3.339, 9.961, 24.018], [8.524, 8.963, 21.391], [6.838, 6.083, 25.487], [6.84, 8.525, 25.544], [8.59, 0.881, 23.535], [1.665, 10.108, 21.023], [1.591, 3.594, 23.726], [8.367, 9.184, 19.351], [3.34, 3.274, 25.543], [3.34, 4.712, 24.013], [8.588, 7.379, 25.114], [5.091, 2.129, 25.117], [3.342, 0.832, 25.487], [8.595, 5.569, 21.387], [1.585, 0.874, 23.538], [7.25, 7.189, 20.8], [4.416, 7.584, 20.124], [6.84, 9.967, 24.02], [1.263, 6.29, 21.472], [4.19, 2.577, 21.238], [5.066, 4.97, 19.845], [8.59, 2.128, 25.121], [3.331, 3.011, 18.318], [10.396, 4.79, 21.855], [6.844, 0.834, 25.495], [7.418, 4.858, 16.987], [6.03, 8.97, 15.75], [9.484, 4.851, 17.576], [4.162, 1.53, 16.599], [3.658, 3.308, 11.582], [8.334, 0.809, 16.603], [1.575, 1.529, 19.79], [0.995, 2.609, 15.237], [4.06, 9.056, 17.442], [6.165, 7.652, 17.785], [0.839, 5.255, 16.693], [9.176, 6.792, 17.38], [2.022, 9.576, 19.038], [4.46, 3.229, 12.933], [4.311, 0.503, 19.567], [6.929, 2.658, 18.091], [2.859, 3.543, 15.864], [3.827, 2.995, 16.864], [1.911, 6.372, 16.645], [5.588, 8.966, 17.242], [2.109, 6.465, 14.999], [10.07, 6.95, 14.358], [5.257, 7.997, 13.462], [6.628, 3.572, 16.942], [0.489, 1.942, 18.724], [6.221, 10.157, 17.894], [3.777, 6.624, 13.063], [4.261, 4.546, 13.607], [6.005, 2.926, 12.864]]}, "notes_on_the_results": {"note": "This is one small cell. Its step scatters from cell to cell by 0.6 to 1.2 V, depending on the layer, so only the mean of many is a prediction. A state's shares are as the DFT code divides it among the atoms, and another division would give other shares. In 26 of the 114 cells in the mean, cutting 3 bonds or fewer would part the two films. The other 88 have a mean shift of −0.44 ± 0.13 V."}, "run_times": ["melt and quench of 2 cells with the learned potential PET-MAD, 64 runs (170 atoms): 2,610 to 5,539 s each on 4 vCPUs (AMD EPYC, Intel Xeon).", "r²SCAN relaxation, 128 runs (170 atoms): 126 to 662 s each on 16 vCPUs (AMD EPYC, Intel Xeon).", "HSE06 single point, 3 runs (170 atoms): 481 to 887 s each on 16 vCPUs (AMD EPYC, Intel Xeon)."]}